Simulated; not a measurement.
{"formula": "Li2MnV(P2O7)2", "space_group": "P1", "property": "relaxed structure and formation energy", "method": {"name": "r²SCAN+U (U = 1.7 eV on Mn and 1 eV on V)", "program": "dft", "known_error": "On oxides and halides with a U in our tests, it missed measured formation enthalpies by 0.03 eV per atom and volumes by 1% on average. Its competing phases and elements may have used any of our builds. Put on one zero, their energies agreed within 0.13 meV per atom in nine of ten, but about one magnetic run in fifty ended in another state."}, "notes": ["A learned potential took the relaxation's first steps, and DFT finished it. No distortion of lower symmetry was looked for, except any that an order of spins or orbitals brings, so the crystal may be unstable against one.", "The hull is built from a list of measured and predicted phases of these elements, in the same method. Most of those were relaxed by a learned potential and then loosely by DFT, which in a few left the potential's cell as it was.", "The energies of the metals with a U, and of O₂, F₂ and Cl₂, each have a shift that is fitted to measured formation enthalpies.", "A label such as Li1 counts that element's sites, in the structure's order.", "The formation energy is relative to bcc Li, Mn's fitted energy, V's fitted energy, black P (measured enthalpies usually start from red P or else from white P, which lies higher) and O₂'s fitted energy.", "In our tests on oxides, the gap in r²SCAN with a U missed measured ones by 0.5 eV on average, and was about as often too wide as too narrow.", "r²SCAN+U can choose the wrong magnetic order, or give one to a crystal that really has none."], "caution": "Some of these results are doubtful; see the notes after them.", "structure": {"cell": {"a": 4.776, "b": 7.018, "c": 8.176, "alpha": 88.24, "beta": 89.44, "gamma": 70.86}, "sites": [["Li", "1a", 0, 0, 0], ["Li", "1a", 0.3483, 0.6537, 0.5042], ["Mn", "1a", 0.9612, 0.0571, 0.6407], ["V", "1a", 0.3888, 0.602, 0.1414], ["P", "1a", 0.385, 0.2375, 0.4277], ["P", "1a", 0.5794, 0.8072, 0.8176], ["P", "1a", 0.7728, 0.8446, 0.323], ["P", "1a", 0.9665, 0.4156, 0.93], ["O", "1a", 0.0464, 0.2145, 0.8498], ["O", "1a", 0.105, 0.187, 0.4679], ["O", "1a", 0.2282, 0.4841, 0.9654], ["O", "1a", 0.3107, 0.4402, 0.3404], ["O", "1a", 0.3647, 0.855, 0.6734], ["O", "1a", 0.4244, 0.8237, 0.9816], ["O", "1a", 0.5604, 0.7235, 0.3187], ["O", "1a", 0.574, 0.0781, 0.2988], ["O", "1a", 0.5694, 0.2284, 0.5809], ["O", "1a", 0.7689, 0.5756, 0.7939], ["O", "1a", 0.7784, 0.42, 0.0829], ["O", "1a", 0.7918, 0.9296, 0.8151], ["O", "1a", 0.9315, 0.819, 0.4846], ["O", "1a", 0.9824, 0.8104, 0.1768]], "relaxed_in": "r²SCAN+U (U = 1.7 eV on Mn and 1 eV on V)", "before_relaxation": {"source": "a calculated one from the Materials Project", "space_group": "P1", "cell": {"a": 4.855, "b": 7.082, "c": 8.337, "alpha": 88.24, "beta": 89.49, "gamma": 71.44}, "sites": [["Li", "1a", 0, 0, 0], ["Li", "1a", 0.3482, 0.6592, 0.5032], ["Mn", "1a", 0.9665, 0.0582, 0.6428], ["V", "1a", 0.3869, 0.6047, 0.1434], ["P", "1a", 0.3956, 0.2389, 0.4298], ["P", "1a", 0.5783, 0.8072, 0.8195], ["P", "1a", 0.776, 0.8493, 0.3248], ["P", "1a", 0.9597, 0.4176, 0.933], ["O", "1a", 0.0407, 0.2182, 0.8519], ["O", "1a", 0.1197, 0.1866, 0.4717], ["O", "1a", 0.2184, 0.4866, 0.9708], ["O", "1a", 0.3174, 0.4412, 0.343], ["O", "1a", 0.364, 0.8522, 0.6775], ["O", "1a", 0.424, 0.8249, 0.9817], ["O", "1a", 0.5644, 0.7281, 0.3188], ["O", "1a", 0.5807, 0.082, 0.3011], ["O", "1a", 0.5814, 0.2339, 0.5794], ["O", "1a", 0.7674, 0.5776, 0.7972], ["O", "1a", 0.7702, 0.4195, 0.0821], ["O", "1a", 0.786, 0.9328, 0.8156], ["O", "1a", 0.9315, 0.8235, 0.4854], ["O", "1a", 0.9845, 0.8166, 0.1809]]}}, "values": {"formation_energy_eV_per_atom": -2.515, "energy_above_hull_meV_per_atom": 2, "band_gap_eV": 0.6, "gap_is_direct": false, "least_direct_gap_eV": 0.67, "density_g_per_cm3": 3.0, "volume_Å3_per_atom": 11.76, "magnetic_order": "ferromagnetic", "kind_of_order_is_decided_in_this_method": false, "net_moment_μB_per_formula_unit": 6.0, "dimensions_of_bonding": 3, "is_polar": true, "nearest_neighbours_Å": {"P–O": 1.51, "Mn–O": 1.9, "Li–O": 1.95, "V–O": 1.95}, "neighbours": {"Li1": "4 O (1 at 1.95, 2 at 1.98 and 1 at 2.01 Å) [LiO₄, with angles of 84 to 170°]", "Li2": "4 O (2 at 1.95, 1 at 2.03 and 1 at 2.09 Å) [LiO₄, with angles of 81 to 176°]", "Mn": "6 O at 1.90 to 2.18 Å [MnO₆ octahedron, uneven bonds, angles 80 to 101°]", "V": "6 O at 1.95 to 2.06 Å [VO₆ octahedron, angles 81 to 100°]", "P1, P2, P3 and P4": "4 O at 1.51 to 1.62 Å", "O1, O5, O12 and O13": "1 P at 1.51 to 1.53 Å, 1 Li at 1.95 to 2.03 Å and 1 Mn at 1.97 to 2.18 Å", "O2 and O9": "1 P at 1.52 to 1.53 Å and 1 Mn at 1.90 to 1.92 Å (P–O–Mn 131 to 138°)", "O3 and O11": "1 P at 1.51 to 1.53 Å and 1 V at 1.95 to 1.96 Å (P–O–V 131 to 140°)", "O4, O6, O7 and O14": "1 P at 1.51 to 1.52 Å, 1 V at 2.01 to 2.06 Å and 1 Li at 1.95 to 2.09 Å", "O8 and O10": "2 P at 1.60 to 1.62 Å (128 to 131° apart)"}, "shortest_distances_of_other_pairs_Å": {"Li–Mn": 2.95, "Li–V": 3.0}, "lowest_mixture_of_other_formulas": [{"formula": "LiMnP3O9", "space_group": "P2_12_12_1", "share_of_atoms": 0.636, "formation_energy_eV_per_atom": -2.479, "structure_is_from": "the Materials Project"}, {"formula": "LiVO(PO4)", "space_group": "Pnma", "share_of_atoms": 0.364, "formation_energy_eV_per_atom": -2.584, "structure_is_from": "the Materials Project"}], "energy_above_that_mixture_meV_per_atom": 2}, "notes_on_the_results": {"notes": ["Through its 4 O, each Li shares edges with 1 Mn and 1 V, and corners with 4 P. Through its 6 O, Mn shares edges with 2 Li, and corners with 6 P. Through its 6 O, V shares edges with 2 Li, and corners with 6 P. Through its 4 O, each P shares corners with 1 to 3 Li, 1 to 2 Mn, 1 to 2 V and 1 P (P–O–P 128 to 131°).", "Another structure of this formula, one from the Materials Project in space group P2_1, lies 1 meV per atom above the crystal, which counts as a tie, and has nearly the same volume.", "The magnetic order is undecided, since the lowest states are too close to rank with confidence.", "Occupations of the d shells' natural orbitals, out of 1 for each spin, with U = 1.7 eV on Mn and 1 eV on V: Mn, majority 1.00 × 2, 0.99 × 2, 0.42 and minority 0.22, 0.13, 0.08, 0.06, 0.05; V, majority 0.99, 0.98, 0.25, 0.19, 0.14 and minority 0.21, 0.18, 0.10, 0.06 × 2.", "The electrons with a U may settle in several states, and this is the lowest that a search found in this cell.", "The band gap is indirect, from the zone-boundary point k = (0.5, 0.5, 0.5) to the zone-boundary point k = (0, 0.5, 0). Both edges of the gap belong to the majority spin. The least direct gap within one spin lies at the zone-boundary point k = (0.5, 0.5, 0.5). Here k is in the reciprocal axes of the conventional cell."]}, "run_times": {"relaxation_and_ground_state": ["The learned potential PET-OMat, first guess at the structure, which DFT may not use (22 atoms): 13 s on 4 vCPUs (AMD EPYC).", "r²SCAN+U single point, 28 runs (spin-polarised): from 12 s (22 atoms, 40 k-points) to 2.8 min (44 atoms, 96 k-points) on 16 vCPUs, summing to 24 min.", "r²SCAN+U single point, 2 runs (22 atoms, 24 k-points, spin-polarised, light settings): 22 to 32 s each on 4 vCPUs (Intel Xeon).", "r²SCAN+U search for the lowest filling of the orbitals, 2 runs (22 atoms, 12 k-points, spin-polarised, light settings): 38 to 62 s each on 4 vCPUs (Intel Xeon).", "r²SCAN+U relaxation, 3 runs (spin-polarised): from 48 s (22 atoms, 72 k-points, 6 steps) to 97 s (44 atoms, 40 k-points, 6 steps) on 16 vCPUs (Intel Xeon), summing to 3.5 min.", "r²SCAN+U single point with band energies, 2 runs (22 atoms, 192 k-points, spin-polarised): 85 s (bands at 67 k-points) and 2.1 min (bands at 280 k-points) on 16 vCPUs (Intel Xeon).", "Together these used 8.4 vCPU-hours."]}}